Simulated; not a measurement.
{"series": "A molecule breaks one of a surface atom's bonds (the etchant: HF; the proton's relay: none; the surface: α-cristobalite SiO₂(101) with 4.9 single silanols per nm²; the site: 1; the bond: to *O (a back bond); the atom's end groups: F₂; the atom's bonds to the solid: 2; the earlier steps: 1 × HF)", "what_changes": "the reacting element", "about": "These values are gathered from the members' own records, and the series may have further members that aren't given here. A pair of members is compared in the methods that have both. The methods disagree on it if two put it in opposite orders, each by more than any stated margin, and it's otherwise too close to tell if one is within that margin. Signs are counted likewise. A percentage is null where the mean size is within the margin. Agreement between methods doesn't show that they're right.", "quantities": [{"quantity": "the barrier from the lowest earlier minimum on the surface to the saddle, in eV", "methods_and_checks": [{"for": ["Si"], "about": "Plane-wave PAW DFT on slabs in the DFT code, with no zero-point terms. A learned potential proposed the structures, r²SCAN+rVV10 converged them, and any other method is a single point on those. Where 17 saddles from the same search were set against experiments, mostly for small molecules on silicon and metals, r²SCAN+rVV10's energy from the gas was off by 0.38 eV on average (70% of their mean size), and too low in 16. Against seven measured activation energies of eliminations from silanes, halodisilanes and germanes in the gas, r²SCAN+rVV10 with zero-point terms was off by 0.18 eV on average (8%), and missed our mark on the changes between like reactions (0.28 eV off, or about 100% of their mean size). On those molecules ωB97M-V (7%) and CCSD(T) (5%) met our marks. The highest step of one atom's removal didn't predict the measured activation energies of eight whole etches of Si and SiO₂, and missed our mark. Three of those, all by halogens or their atoms, had a stage for which no path to a stable product was found, and the other five were off by 0.8 eV on average (about 80%). RPBE has no dispersion term, so can put a state that dispersion binds, as it does a large adsorbed molecule, far too high. The methods' agreement is therefore also counted without it. A value “on a cluster” is a hybrid's on the slab, corrected to the named method on a cluster that is cut from it, and so isn't independent of that hybrid's."}, {"for": ["Zr"], "about": "Plane-wave PAW DFT on slabs in the DFT code, with no zero-point terms. A learned potential proposed the structures, r²SCAN+rVV10 converged them, and any other method is a single point on those. Where 17 saddles from the same search were set against experiments, mostly for small molecules on silicon and metals, r²SCAN+rVV10's energy from the gas was off by 0.38 eV on average (70% of their mean size), and too low in 16. Against seven measured activation energies of eliminations from silanes, halodisilanes and germanes in the gas, r²SCAN+rVV10 with zero-point terms was off by 0.18 eV on average (8%), and missed our mark on the changes between like reactions (0.28 eV off, or about 100% of their mean size). On those molecules ωB97M-V (7%) and CCSD(T) (5%) met our marks. The highest step of one atom's removal didn't predict the measured activation energies of eight whole etches of Si and SiO₂, and missed our mark. Three of those, all by halogens or their atoms, had a stage for which no path to a stable product was found, and the other five were off by 0.8 eV on average (about 80%). RPBE has no dispersion term, so can put a state that dispersion binds, as it does a large adsorbed molecule, far too high. The methods' agreement is therefore also counted without it."}], "members": [{"member": "Si", "note": "Its own record lists a doubt.", "r²SCAN+rVV10": 1.37, "CCSD(T) on a cluster": 1.58, "HSE06-D3(BJ)": 1.48, "rev-vdW-DF2": 1.39, "RPBE": 1.59, "ωB97M-V": 1.43}, {"member": "Zr", "note": "The bond may stay as a dative one, so this is an addition across it.", "r²SCAN+rVV10": 0.23, "HSE06-D3(BJ)": 0.21, "rev-vdW-DF2": 0.21, "RPBE": 0.11, "ωB97M-V": 0.25}], "agreement": {"margin": 0.03, "all methods but CCSD(T) on a cluster and RPBE": {"on_each_member's_sign": {"agree": 2, "disagree": 0}, "on_each_pair's_order": {"agree": 1, "disagree": 0}}, "all methods": {"on_each_member's_sign": {"agree": 2, "disagree": 0}, "on_each_pair's_order": {"agree": 1, "disagree": 0}}, "HSE06-D3(BJ) against r²SCAN+rVV10": {"on_each_member's_sign": {"agree": 2, "disagree": 0}, "on_each_pair's_order": {"agree": 1, "disagree": 0}, "mean_difference": 0.045, "mean_absolute_difference_as_percent_of_the_mean_size": 8.1, "mean_absolute_difference_in_changes_between_members_as_percent_of_their_mean_size": 11.4}, "rev-vdW-DF2 against r²SCAN+rVV10": {"on_each_member's_sign": {"agree": 2, "disagree": 0}, "on_each_pair's_order": {"agree": 1, "disagree": 0}, "mean_difference": 0.0, "mean_absolute_difference_as_percent_of_the_mean_size": 2.5, "mean_absolute_difference_in_changes_between_members_as_percent_of_their_mean_size": 3.5}, "ωB97M-V against r²SCAN+rVV10": {"on_each_member's_sign": {"agree": 2, "disagree": 0}, "on_each_pair's_order": {"agree": 1, "disagree": 0}, "mean_difference": 0.04, "mean_absolute_difference_as_percent_of_the_mean_size": 5.0, "mean_absolute_difference_in_changes_between_members_as_percent_of_their_mean_size": 3.5}, "RPBE against r²SCAN+rVV10": {"on_each_member's_sign": {"agree": 2, "disagree": 0}, "on_each_pair's_order": {"agree": 1, "disagree": 0}, "mean_difference": 0.05, "mean_absolute_difference_as_percent_of_the_mean_size": 21.2, "mean_absolute_difference_in_changes_between_members_as_percent_of_their_mean_size": 29.8}}}, {"quantity": "the largest rise on the whole way from the reactants to the products, any desorption included, in eV", "methods_and_checks": [{"for": ["Si"], "about": "Plane-wave PAW DFT on slabs in the DFT code, with no zero-point terms. A learned potential proposed the structures, r²SCAN+rVV10 converged them, and any other method is a single point on those. Where 17 saddles from the same search were set against experiments, mostly for small molecules on silicon and metals, r²SCAN+rVV10's energy from the gas was off by 0.38 eV on average (70% of their mean size), and too low in 16. Against seven measured activation energies of eliminations from silanes, halodisilanes and germanes in the gas, r²SCAN+rVV10 with zero-point terms was off by 0.18 eV on average (8%), and missed our mark on the changes between like reactions (0.28 eV off, or about 100% of their mean size). On those molecules ωB97M-V (7%) and CCSD(T) (5%) met our marks. The highest step of one atom's removal didn't predict the measured activation energies of eight whole etches of Si and SiO₂, and missed our mark. Three of those, all by halogens or their atoms, had a stage for which no path to a stable product was found, and the other five were off by 0.8 eV on average (about 80%). RPBE has no dispersion term, so can put a state that dispersion binds, as it does a large adsorbed molecule, far too high. The methods' agreement is therefore also counted without it. A value “on a cluster” is a hybrid's on the slab, corrected to the named method on a cluster that is cut from it, and so isn't independent of that hybrid's."}, {"for": ["Zr"], "about": "Plane-wave PAW DFT on slabs in the DFT code, with no zero-point terms. A learned potential proposed the structures, r²SCAN+rVV10 converged them, and any other method is a single point on those. Where 17 saddles from the same search were set against experiments, mostly for small molecules on silicon and metals, r²SCAN+rVV10's energy from the gas was off by 0.38 eV on average (70% of their mean size), and too low in 16. Against seven measured activation energies of eliminations from silanes, halodisilanes and germanes in the gas, r²SCAN+rVV10 with zero-point terms was off by 0.18 eV on average (8%), and missed our mark on the changes between like reactions (0.28 eV off, or about 100% of their mean size). On those molecules ωB97M-V (7%) and CCSD(T) (5%) met our marks. The highest step of one atom's removal didn't predict the measured activation energies of eight whole etches of Si and SiO₂, and missed our mark. Three of those, all by halogens or their atoms, had a stage for which no path to a stable product was found, and the other five were off by 0.8 eV on average (about 80%). RPBE has no dispersion term, so can put a state that dispersion binds, as it does a large adsorbed molecule, far too high. The methods' agreement is therefore also counted without it."}], "members": [{"member": "Si", "note": "Its own record lists a doubt.", "r²SCAN+rVV10": 1.37, "CCSD(T) on a cluster": 1.58, "HSE06-D3(BJ)": 1.48, "rev-vdW-DF2": 1.39, "RPBE": 1.59, "ωB97M-V": 1.43}, {"member": "Zr", "note": "The bond may stay as a dative one, so this is an addition across it.", "r²SCAN+rVV10": 0.23, "HSE06-D3(BJ)": 0.21, "rev-vdW-DF2": 0.21, "RPBE": 0.11, "ωB97M-V": 0.25}], "agreement": {"margin": 0.03, "all methods but CCSD(T) on a cluster and RPBE": {"on_each_member's_sign": {"agree": 2, "disagree": 0}, "on_each_pair's_order": {"agree": 1, "disagree": 0}}, "all methods": {"on_each_member's_sign": {"agree": 2, "disagree": 0}, "on_each_pair's_order": {"agree": 1, "disagree": 0}}, "HSE06-D3(BJ) against r²SCAN+rVV10": {"on_each_member's_sign": {"agree": 2, "disagree": 0}, "on_each_pair's_order": {"agree": 1, "disagree": 0}, "mean_difference": 0.045, "mean_absolute_difference_as_percent_of_the_mean_size": 8.1, "mean_absolute_difference_in_changes_between_members_as_percent_of_their_mean_size": 11.4}, "rev-vdW-DF2 against r²SCAN+rVV10": {"on_each_member's_sign": {"agree": 2, "disagree": 0}, "on_each_pair's_order": {"agree": 1, "disagree": 0}, "mean_difference": 0.0, "mean_absolute_difference_as_percent_of_the_mean_size": 2.5, "mean_absolute_difference_in_changes_between_members_as_percent_of_their_mean_size": 3.5}, "ωB97M-V against r²SCAN+rVV10": {"on_each_member's_sign": {"agree": 2, "disagree": 0}, "on_each_pair's_order": {"agree": 1, "disagree": 0}, "mean_difference": 0.04, "mean_absolute_difference_as_percent_of_the_mean_size": 5.0, "mean_absolute_difference_in_changes_between_members_as_percent_of_their_mean_size": 3.5}, "RPBE against r²SCAN+rVV10": {"on_each_member's_sign": {"agree": 2, "disagree": 0}, "on_each_pair's_order": {"agree": 1, "disagree": 0}, "mean_difference": 0.05, "mean_absolute_difference_as_percent_of_the_mean_size": 21.2, "mean_absolute_difference_in_changes_between_members_as_percent_of_their_mean_size": 29.8}}}, {"quantity": "the saddle's energy from the gas, in eV", "methods_and_checks": [{"for": ["Si"], "about": "Plane-wave PAW DFT on slabs in the DFT code, with no zero-point terms. A learned potential proposed the structures, r²SCAN+rVV10 converged them, and any other method is a single point on those. Where 17 saddles from the same search were set against experiments, mostly for small molecules on silicon and metals, r²SCAN+rVV10's energy from the gas was off by 0.38 eV on average (70% of their mean size), and too low in 16. Against seven measured activation energies of eliminations from silanes, halodisilanes and germanes in the gas, r²SCAN+rVV10 with zero-point terms was off by 0.18 eV on average (8%), and missed our mark on the changes between like reactions (0.28 eV off, or about 100% of their mean size). On those molecules ωB97M-V (7%) and CCSD(T) (5%) met our marks. The highest step of one atom's removal didn't predict the measured activation energies of eight whole etches of Si and SiO₂, and missed our mark. Three of those, all by halogens or their atoms, had a stage for which no path to a stable product was found, and the other five were off by 0.8 eV on average (about 80%). RPBE has no dispersion term, so can put a state that dispersion binds, as it does a large adsorbed molecule, far too high. The methods' agreement is therefore also counted without it. A value “on a cluster” is a hybrid's on the slab, corrected to the named method on a cluster that is cut from it, and so isn't independent of that hybrid's."}, {"for": ["Zr"], "about": "Plane-wave PAW DFT on slabs in the DFT code, with no zero-point terms. A learned potential proposed the structures, r²SCAN+rVV10 converged them, and any other method is a single point on those. Where 17 saddles from the same search were set against experiments, mostly for small molecules on silicon and metals, r²SCAN+rVV10's energy from the gas was off by 0.38 eV on average (70% of their mean size), and too low in 16. Against seven measured activation energies of eliminations from silanes, halodisilanes and germanes in the gas, r²SCAN+rVV10 with zero-point terms was off by 0.18 eV on average (8%), and missed our mark on the changes between like reactions (0.28 eV off, or about 100% of their mean size). On those molecules ωB97M-V (7%) and CCSD(T) (5%) met our marks. The highest step of one atom's removal didn't predict the measured activation energies of eight whole etches of Si and SiO₂, and missed our mark. Three of those, all by halogens or their atoms, had a stage for which no path to a stable product was found, and the other five were off by 0.8 eV on average (about 80%). RPBE has no dispersion term, so can put a state that dispersion binds, as it does a large adsorbed molecule, far too high. The methods' agreement is therefore also counted without it."}], "members": [{"member": "Si", "note": "Its own record lists a doubt.", "r²SCAN+rVV10": 0.7, "CCSD(T) on a cluster": 1.01, "HSE06-D3(BJ)": 0.86, "rev-vdW-DF2": 0.79, "RPBE": 1.24, "ωB97M-V": 0.85}, {"member": "Zr", "note": "The bond may stay as a dative one, so this is an addition across it.", "r²SCAN+rVV10": -0.5, "HSE06-D3(BJ)": -0.34, "rev-vdW-DF2": -0.38, "RPBE": -0.02, "ωB97M-V": -0.36}], "agreement": {"margin": 0.03, "all methods but CCSD(T) on a cluster and RPBE": {"on_each_member's_sign": {"agree": 2, "disagree": 0}, "on_each_pair's_order": {"agree": 1, "disagree": 0}}, "all methods": {"on_each_member's_sign": {"agree": 1, "disagree": 0, "too_close_to_tell": 1}, "on_each_pair's_order": {"agree": 1, "disagree": 0}}, "HSE06-D3(BJ) against r²SCAN+rVV10": {"on_each_member's_sign": {"agree": 2, "disagree": 0}, "on_each_pair's_order": {"agree": 1, "disagree": 0}, "mean_difference": 0.16, "mean_absolute_difference_as_percent_of_the_mean_size": 26.7, "mean_absolute_difference_in_changes_between_members_as_percent_of_their_mean_size": 0.0}, "rev-vdW-DF2 against r²SCAN+rVV10": {"on_each_member's_sign": {"agree": 2, "disagree": 0}, "on_each_pair's_order": {"agree": 1, "disagree": 0}, "mean_difference": 0.105, "mean_absolute_difference_as_percent_of_the_mean_size": 17.5, "mean_absolute_difference_in_changes_between_members_as_percent_of_their_mean_size": 2.5}, "ωB97M-V against r²SCAN+rVV10": {"on_each_member's_sign": {"agree": 2, "disagree": 0}, "on_each_pair's_order": {"agree": 1, "disagree": 0}, "mean_difference": 0.145, "mean_absolute_difference_as_percent_of_the_mean_size": 24.2, "mean_absolute_difference_in_changes_between_members_as_percent_of_their_mean_size": 0.8}, "RPBE against r²SCAN+rVV10": {"on_each_member's_sign": {"agree": 1, "disagree": 0, "too_close_to_tell": 1}, "on_each_pair's_order": {"agree": 1, "disagree": 0}, "mean_difference": 0.51, "mean_absolute_difference_as_percent_of_the_mean_size": 85.0, "mean_absolute_difference_in_changes_between_members_as_percent_of_their_mean_size": 5.0}}}, {"quantity": "the adsorption energy, in eV", "methods_and_checks": [{"for": ["Si"], "about": "Plane-wave PAW DFT on slabs in the DFT code, with no zero-point terms. A learned potential proposed the structures, r²SCAN+rVV10 converged them, and any other method is a single point on those. Where 17 saddles from the same search were set against experiments, mostly for small molecules on silicon and metals, r²SCAN+rVV10's energy from the gas was off by 0.38 eV on average (70% of their mean size), and too low in 16. Against seven measured activation energies of eliminations from silanes, halodisilanes and germanes in the gas, r²SCAN+rVV10 with zero-point terms was off by 0.18 eV on average (8%), and missed our mark on the changes between like reactions (0.28 eV off, or about 100% of their mean size). On those molecules ωB97M-V (7%) and CCSD(T) (5%) met our marks. The highest step of one atom's removal didn't predict the measured activation energies of eight whole etches of Si and SiO₂, and missed our mark. Three of those, all by halogens or their atoms, had a stage for which no path to a stable product was found, and the other five were off by 0.8 eV on average (about 80%). RPBE has no dispersion term, so can put a state that dispersion binds, as it does a large adsorbed molecule, far too high. The methods' agreement is therefore also counted without it. A value “on a cluster” is a hybrid's on the slab, corrected to the named method on a cluster that is cut from it, and so isn't independent of that hybrid's."}, {"for": ["Zr"], "about": "Plane-wave PAW DFT on slabs in the DFT code, with no zero-point terms. A learned potential proposed the structures, r²SCAN+rVV10 converged them, and any other method is a single point on those. Where 17 saddles from the same search were set against experiments, mostly for small molecules on silicon and metals, r²SCAN+rVV10's energy from the gas was off by 0.38 eV on average (70% of their mean size), and too low in 16. Against seven measured activation energies of eliminations from silanes, halodisilanes and germanes in the gas, r²SCAN+rVV10 with zero-point terms was off by 0.18 eV on average (8%), and missed our mark on the changes between like reactions (0.28 eV off, or about 100% of their mean size). On those molecules ωB97M-V (7%) and CCSD(T) (5%) met our marks. The highest step of one atom's removal didn't predict the measured activation energies of eight whole etches of Si and SiO₂, and missed our mark. Three of those, all by halogens or their atoms, had a stage for which no path to a stable product was found, and the other five were off by 0.8 eV on average (about 80%). RPBE has no dispersion term, so can put a state that dispersion binds, as it does a large adsorbed molecule, far too high. The methods' agreement is therefore also counted without it."}], "members": [{"member": "Si", "note": "Its own record lists a doubt.", "r²SCAN+rVV10": -0.67, "CCSD(T) on a cluster": -0.57, "HSE06-D3(BJ)": -0.62, "rev-vdW-DF2": -0.6, "RPBE": -0.35, "ωB97M-V": -0.58}, {"member": "Zr", "note": "The bond may stay as a dative one, so this is an addition across it.", "HSE06-D3(BJ)": -0.55, "rev-vdW-DF2": -0.6, "RPBE": -0.14, "ωB97M-V": -0.62}]}, {"quantity": "the reaction energy, in eV", "methods_and_checks": [{"for": ["Si"], "about": "Plane-wave PAW DFT on slabs in the DFT code, with no zero-point terms. A learned potential proposed the structures, r²SCAN+rVV10 converged them, and any other method is a single point on those. Where 17 saddles from the same search were set against experiments, mostly for small molecules on silicon and metals, r²SCAN+rVV10's energy from the gas was off by 0.38 eV on average (70% of their mean size), and too low in 16. Against seven measured activation energies of eliminations from silanes, halodisilanes and germanes in the gas, r²SCAN+rVV10 with zero-point terms was off by 0.18 eV on average (8%), and missed our mark on the changes between like reactions (0.28 eV off, or about 100% of their mean size). On those molecules ωB97M-V (7%) and CCSD(T) (5%) met our marks. The highest step of one atom's removal didn't predict the measured activation energies of eight whole etches of Si and SiO₂, and missed our mark. Three of those, all by halogens or their atoms, had a stage for which no path to a stable product was found, and the other five were off by 0.8 eV on average (about 80%). RPBE has no dispersion term, so can put a state that dispersion binds, as it does a large adsorbed molecule, far too high. The methods' agreement is therefore also counted without it. A value “on a cluster” is a hybrid's on the slab, corrected to the named method on a cluster that is cut from it, and so isn't independent of that hybrid's."}, {"for": ["Zr"], "about": "Plane-wave PAW DFT on slabs in the DFT code, with no zero-point terms. A learned potential proposed the structures, r²SCAN+rVV10 converged them, and any other method is a single point on those. Where 17 saddles from the same search were set against experiments, mostly for small molecules on silicon and metals, r²SCAN+rVV10's energy from the gas was off by 0.38 eV on average (70% of their mean size), and too low in 16. Against seven measured activation energies of eliminations from silanes, halodisilanes and germanes in the gas, r²SCAN+rVV10 with zero-point terms was off by 0.18 eV on average (8%), and missed our mark on the changes between like reactions (0.28 eV off, or about 100% of their mean size). On those molecules ωB97M-V (7%) and CCSD(T) (5%) met our marks. The highest step of one atom's removal didn't predict the measured activation energies of eight whole etches of Si and SiO₂, and missed our mark. Three of those, all by halogens or their atoms, had a stage for which no path to a stable product was found, and the other five were off by 0.8 eV on average (about 80%). RPBE has no dispersion term, so can put a state that dispersion binds, as it does a large adsorbed molecule, far too high. The methods' agreement is therefore also counted without it."}], "members": [{"member": "Si", "note": "Its own record lists a doubt. It's to the lowest product found, which is at another bond or site than the path. The path's own is -0.33 eV in r²SCAN+rVV10.", "r²SCAN+rVV10": -0.5, "CCSD(T) on a cluster": -0.43, "HSE06-D3(BJ)": -0.39, "rev-vdW-DF2": -0.44, "RPBE": -0.29, "ωB97M-V": -0.43}, {"member": "Zr", "note": "The bond may stay as a dative one, so this is an addition across it. It's to the lowest product found, which is at another bond or site than the path. The path's own is -0.80 eV in r²SCAN+rVV10.", "r²SCAN+rVV10": -0.89, "rev-vdW-DF2": -0.77, "RPBE": -0.47, "ωB97M-V": -0.83}]}]}